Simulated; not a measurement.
{"film": "amorphous In–Ga–Zn oxide (In:Ga:Zn = 1:1:2)", "defect": "one H in an oxygen vacancy", "method": "Plane-wave PAW DFT in VASP 6.6.1, with the potentials In_d, Ga_d_GW, Zn, O and H, at 450 eV, in a periodic amorphous cell of about 72 metal atoms, made self-consistent at the one k-point (¼, ¼, ¼). Each run begins with a rough one in PBEsol, which in a charged cell gives a BRMIX warning, as it starts from neutral atoms. Every run is a single point at a structure that r²SCAN relaxed in our DFT code, in a cell that a learned potential had quenched. A defect's structure is a minimum from a search about one site. It needn't be the lowest there, nor its charge the stable one. The cell has one defect for about 100 O, and a uniform background cancels any charge. Its O are matched to the perfect film's by the least movement, which also names any vacant site, and a distance from the defect is from the nearest of that site and its H. r²SCAN and LAK are meta-GGAs, and HSE06 is a screened hybrid. A shift is a core electron's binding energy, as XPS sees it, less its element's mean in the perfect cell. An initial-state shift has no hole, and is that of the depth of r²SCAN's 1s level, for the metals too. A shift with the hole comes from the cost in total energy of taking an electron from one atom's O 1s, In 3d, Ga 2p or Zn 2p shell and out of the cell, while the valence electrons relax, without spin, and the atoms and the other core electrons are held. That cost less the 1s level's depth is set against its mean over eight O, or two atoms of that metal, drawn at random from the perfect cell, and the difference is added to the initial-state shift. A defect's cell is aligned with the perfect one on the levels of the half of the atoms that lie furthest from the defect. The atoms described are any hydroxyl's O, the nearest metal to any H on metal and, where electrons are trapped, the nearby metal or pair of metals whose spheres gain most s electrons in r²SCAN. Beside an H, those must also match the metals that hold the electrons in our DFT code. If that leaves no O or no metal, the most changed one is added, which is that within 4 Å whose 1s level the defect moves most, up or down. In, Ga and Zn count as bonded to O within 2.65, 2.35 and 2.5 Å, and to H within 2.45, 2.2 and 2.25, and H to O within 1.3.", "film's_making": "The film is modelled by 8 cubic, periodic and stoichiometric cells of 162 atoms, with no surface and no hydrogen of their own. A learned potential cooled each from a melt, at 30 K/ps from 1,900 to 700 K, at no pressure. Most compositions were cooled more slowly, but those like this one then tend to crystallise. r²SCAN relaxed the cells to zero pressure, though a cube keeps a shear stress of about 1 GPa, and aged them: it put a vacancy (neutral, and +2) or a proton at each O, or a hydride beside each metal atom, relaxed, undid that and relaxed again, and kept any form that was over 0.04 eV lower with no O–O or metal–metal bond. A wider search can still find lower ones. A sputtered or ALD film isn't made so, and its structure may differ.", "known_errors": "An initial-state shift can have the wrong sign beside a defect: in our first 450 or so defects, r²SCAN's hole added 0.4 to 1.0 eV at a hydroxyl, and took 0.3 to 1.0 eV from a metal with trapped electrons, 0.2 ± 0.1 from a hydride's metal and 0.1 ± 0.2 from an O beside a vacancy. Beside a charged defect that was alone, with no free carriers, the shifts would be roughly 0.2 eV higher for each positive charge and lower for each negative one, which can be 100% of them, and that isn't added. The few drawn atoms leave the zero of the shifts with a hole unsure by about 0.04 eV, or 8% of a shift of 0.5 eV. In five defects' cells, a cutoff of 600 eV or four k-points moved r²SCAN's shifts by at most 0.01 eV, or 2% of their mean size. Between gases, such shifts were within about 5% of those of PySCF with all electrons, though each metal had only two or three gases. No larger cell was tried, and no second code has repeated a film.", "lab_check": "Against hydroxyls' measured O 1s shifts in eight crystalline hydroxides and oxyhydroxides, r²SCAN's were 14% (0.16 eV) off on average, mostly too small, which passes our bar of 25%. LAK's and HSE06's were 12% off. In amorphous InGaZnO₄, ZnGa₂O₄ and ZnAl₂O₄, seven separations of O 1s from a metal's line, less the same in that metal's own oxide, were 92% (0.23 eV) off in r²SCAN, which misses that bar, though the sources themselves scatter by 0.1 to 0.3 eV. The shifts of metal–metal bonds in GaSe and InSe had the right sign and were 33% too small, but are too few for a test. No shift at a vacancy or a hydride was checked.", "series": "XPS shifts: single H atoms in oxygen vacancies in amorphous In–Ga–Zn oxide (In:Ga:Zn = 1:1:2)", "cell": {"name": "cell 3, site 120", "atoms_with_no_defect": "In18 Ga18 Zn36 O90", "side_Å": 12.61, "film's_density_g/cm³": 5.67}, "charge": "−1", "hydrogen_is": "H on metal", "metals_about_the_vacant_site_in_the_perfect_film": "InZn2", "atoms_within_4_Å_of_the_defect_or_described_below,_by_their_numbers_in_this_cell,_xyz_in_Å": "the vacant site: 1.11 -0.20 1.38; H 161: 0.00 0.00 0.00; Zn 44: -0.04 1.26 0.95; Zn 43: 1.03 -1.81 1.58; In 10: 1.60 0.02 3.28; In 5: -1.00 -1.40 -1.28; O 100: 1.04 -1.17 -1.80; O 76: -0.02 1.57 2.88; Zn 52: 2.16 0.36 -1.41; O 73: -1.78 1.96 0.32; O 126: -0.56 -2.55 0.62; Zn 55: -0.92 1.82 -1.80; O 93: 3.38 0.68 0.15; O 123: 2.83 -2.23 0.41; O 97: 1.12 1.86 -1.98; O 155: -1.73 0.24 -2.44; Zn 71: 4.09 -0.89 1.21; O 92: 1.31 2.78 0.63; Ga 19: 3.03 2.21 1.08; O 83: 2.74 2.01 2.90; O 108: 3.80 -0.48 3.06; O 142: -2.55 -0.74 2.05; O 119: -2.87 -1.82 -0.49; Ga 18: -2.91 1.07 1.49; O 124: -0.55 -2.30 3.73; O 150: 1.89 -3.57 2.55; Zn 38: 0.93 3.25 2.69; Ga 35: -2.46 -2.55 1.17; Zn 70: 2.50 -2.53 -1.63; O 82: 1.46 0.47 5.29", "about_this_form": ["In r²SCAN this form's highest filled level lies over the conduction edge or within 0.3 eV of it, so in a larger cell the band may take its electrons.", "Its H is bonded as at charge +1, and metals nearby trap the two further electrons. Except in Ga-rich films with no In, such forms nearly always lie over their site's form at +1 in HSE06, even with the Fermi level at the conduction edge."], "atoms": [{"line": "O 1s of atom 73", "is": "the most changed O within 4 Å", "neighbours_(and_how_many_O_each_metal_has)": "Ga at 1.85 Å (4 O), Zn at 1.98 Å (3 O), Zn at 2.01 Å (4 O), Zn at 2.29 Å (4 O)", "from_the_defect_Å": 2.66, "in_the_perfect_film": "Ga at 1.87 Å (4 O), Zn at 1.89 Å (4 O), Zn at 2.12 Å (4 O), Zn at 2.23 Å (4 O)", "moved_from_there_Å": 0.23, "initial-state_shift_in_r²SCAN_eV": -0.09, "of_which_the_change_from_the_perfect_film_eV": -0.53, "shift_with_the_hole_eV": {"r²SCAN": -0.09, "LAK": -0.1, "HSE06": -0.09}}, {"line": "Zn 2p of atom 44", "is": "the nearest metal to an H on metal", "neighbours": "O at 1.95, 1.98 and 2.07 Å; H at 1.58 Å; nearest metal Zn at 2.81 Å", "from_the_defect_Å": 1.58, "in_the_perfect_film": "O at 1.88, 1.89, 2.01 and 2.07 Å; nearest metal Zn at 2.76 Å", "moved_from_there_Å": 0.15, "initial-state_shift_in_r²SCAN_eV": 0.6, "of_which_the_change_from_the_perfect_film_eV": 0.38, "shift_with_the_hole_eV": {"r²SCAN": -0.01, "LAK": -0.08, "HSE06": -0.06}}, {"line": "In 3d of atom 10", "is": "a metal with a share of the trapped electrons", "neighbours": "O at 2.07, 2.27, 2.28 and 2.32 Å; nearest metal Zn at 2.56 Å", "from_the_defect_Å": 1.97, "in_the_perfect_film": "O at 2.03, 2.08, 2.12, 2.19 and 2.22 Å; nearest metal Zn at 2.99 Å", "moved_from_there_Å": 0.18, "s_electrons_gained_in_r²SCAN": 0.18, "initial-state_shift_in_r²SCAN_eV": -0.29, "of_which_the_change_from_the_perfect_film_eV": -0.06, "shift_with_the_hole_eV": {"r²SCAN": -0.72, "LAK": -0.74, "HSE06": -0.81}}, {"line": "Zn 2p of atom 43", "is": "a metal with a share of the trapped electrons", "neighbours": "O at 2.00, 2.18 and 2.19 Å; nearest metal In at 2.56 Å", "from_the_defect_Å": 1.62, "in_the_perfect_film": "O at 1.88, 1.93, 2.03 and 2.17 Å; nearest metal Ga at 2.84 Å", "moved_from_there_Å": 0.52, "s_electrons_gained_in_r²SCAN": 0.07, "initial-state_shift_in_r²SCAN_eV": 0.65, "of_which_the_change_from_the_perfect_film_eV": 0.54, "shift_with_the_hole_eV": {"r²SCAN": 0.0, "LAK": -0.05, "HSE06": -0.04}}], "other_atoms_within_4_Å": {"columns": "the atom (and its neighbours), its distance from the defect in Å, its initial-state shift in r²SCAN, and the change in that from the perfect film, in eV", "rows": ["In 5 (5 O and 1 H, was 5 O) 2.14 0.02 -0.07", "O 100 (In2Zn2) 2.39 -0.14 -0.15", "O 76 (InZn3) 2.58 -0.41 0.02", "Zn 52 (4 O) 2.60 0.07 -0.03", "O 126 (InGaZn2) 2.68 0.07 -0.08", "Zn 55 (4 O) 2.72 0.51 -0.06", "O 93 (GaZn3) 2.73 0.39 0.04", "O 123 (GaZn3) 2.84 0.14 -0.03", "O 97 (GaZn3) 2.94 -0.20 -0.02", "O 155 (In2Zn) 3.00 -0.15 -0.21", "Zn 71 (4 O) 3.07 0.32 0.03", "O 92 (Ga2Zn2) 3.09 0.30 0.00", "Ga 19 (4 O) 3.10 -0.12 0.01", "O 83 (InGa2Zn) 3.14 0.26 -0.08", "O 108 (InGaZn) 3.19 -0.24 -0.08", "O 142 (Ga3) 3.35 0.62 -0.03", "O 119 (In2Ga) 3.43 -0.37 -0.11", "Ga 18 (4 O) 3.44 0.25 -0.06", "O 124 (GaZn2) 3.55 -0.22 -0.19", "O 150 (Ga2Zn2) 3.64 0.21 -0.12", "Zn 38 (5 O) 3.70 0.25 -0.08", "Ga 35 (5 O) 3.73 0.45 -0.01", "Zn 70 (6 O) 3.91 -0.49 0.02", "O 82 (In2Ga) 3.99 -0.35 -0.23"]}, "initial-state_shifts_in_r²SCAN_of_the_cell's_89_O": {"mean_change_from_the_perfect_film_of_the_16_within_4_Å_eV": -0.11, "greatest_eV": {"here": 0.81, "at_the_same_sites_in_the_perfect_film": 0.84}, "number_over_+0.8_eV": {"here": 1, "at_the_same_sites_in_the_perfect_film": 1}}, "rough_addition_to_the_shifts_beside_the_defect_if_it_were_alone,_with_no_background_or_free_carriers,_as_a_point_charge_in_the_film's_calculated_static_permittivity_eV": -0.23, "mean_seconds_for_one_hole_on_16_vCPUs,_with_the_last_two_starting_from_r²SCAN's_orbitals": {"the start in PBEsol": 240, "r²SCAN": 410, "LAK": 482, "HSE06": 2514}, "run_times": ["r²SCAN ground state, with core levels and field gradients, in VASP, 2 runs (162 atoms): 491 to 551 s each on 16 vCPUs (Intel Xeon).", "single points with a core hole in r²SCAN, then LAK, then HSE06, in VASP, 4 runs (162 atoms): 3,513 to 3,765 s each on 16 vCPUs (AMD EPYC, Intel Xeon).", "LAK ground state, with core levels and field gradients, in VASP (162 atoms): 761 s on 16 vCPUs (AMD EPYC).", "HSE06 ground state, with core levels and field gradients, in VASP (162 atoms): 2,992 s on 16 vCPUs (AMD EPYC)."]}